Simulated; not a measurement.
{"formula": "ZrIr2In7", "space_group": "I4/mmm", "property": "relaxed structure and formation energy", "method": {"name": "r²SCAN", "program": "dft", "known_error": "On alloys and other crystals with few anions or none in our tests, it missed measured formation enthalpies by 0.05 eV per atom and volumes by 1.5% on average. Its competing phases and elements may have used any of our builds. Put on one zero, their energies agreed within 0.13 meV per atom in nine of ten, but about one magnetic run in fifty ended in another state."}, "notes": ["A learned potential took the relaxation's first steps, and DFT finished it. No distortion of lower symmetry was looked for, except any that an order of spins or orbitals brings, so the crystal may be unstable against one.", "The values with spin–orbit coupling rest on a further run, with no atom moved. All the others leave it out.", "The hull is built from a list of measured and predicted phases of these elements, in the same method. Most of those were relaxed by a learned potential and then loosely by DFT, which in a few left the potential's cell as it was.", "In our tests the cohesive energies of 22 transition metals missed by 0.4 eV per atom on average, and a compound carries its elements' errors in proportion.", "The states at the Fermi level are averaged over about 0.1 eV.", "A label such as In1 counts that element's sites, in the structure's order.", "The formation energy is relative to ω-Zr (lower in r²SCAN than its usual form), fcc Ir and tetragonal In.", "Our list of phases has no other structure of this formula, so none was compared."], "structure": {"cell": {"a": 4.49, "c": 21.541}, "sites": [["Zr", "2a", 0, 0, 0], ["Ir", "4e", 0, 0, 0.171], ["In", "2b", 0, 0, 0.5], ["In", "4d", 0, 0.5, 0.25], ["In", "8g", 0, 0.5, 0.1042]], "relaxed_in": "r²SCAN", "before_relaxation": {"source": "a calculated one, made by putting other elements into a structure from the Materials Project or the Crystallography Open Database and relaxing it with the learned potential PET-OMat", "space_group": "I4/mmm", "cell": {"a": 4.575, "c": 21.298}, "sites": [["Zr", "2a", 0, 0, 0], ["Ir", "4e", 0, 0, 0.1704], ["In", "2b", 0, 0, 0.5], ["In", "4d", 0, 0.5, 0.25], ["In", "8g", 0, 0.5, 0.1029]]}}, "values": {"formation_energy_eV_per_atom": -0.322, "energy_above_hull_meV_per_atom": 29, "cohesive_energy_eV_per_atom": 3.99, "band_gap_eV": 0.0, "states_at_fermi_level_per_eV_per_atom": 0.3, "unenhanced_sommerfeld_coefficient_mJ_per_K2_per_mol_of_atoms": 0.71, "density_g_per_cm3": 9.78, "volume_Å3_per_atom": 21.72, "magnetic_order": "none", "formation_energy_with_spin_orbit_eV_per_atom": -0.317, "band_gap_with_spin_orbit_eV": 0.0, "states_at_fermi_level_with_spin_orbit_per_eV_per_atom": 0.33, "dimensions_of_bonding": 3, "is_polar": false, "nearest_neighbours_Å": {"Ir–In": 2.67, "In–In": 3.14, "Zr–In": 3.17}, "neighbours": {"Zr": "12 In (8 at 3.17 and 4 at 3.18 Å) [cuboctahedron]", "Ir": "8 In (4 at 2.67 and 4 at 2.82 Å) [cube]", "In1": "8 In at 3.17 Å and 4 Zr at 3.18 Å [cuboctahedron]", "In2": "4 Ir at 2.82 Å and 6 In (2 at 3.14 and 4 at 3.18 Å)", "In3": "2 Ir at 2.67 Å (115° apart), 7 In (1 at 3.14, 2 at 3.17 and 4 at 3.18 Å) and 2 Zr at 3.17 Å"}, "shortest_distances_of_other_pairs_Å": {"Zr–Ir": 3.68}, "lowest_mixture_of_other_formulas": [{"formula": "Ir2In9", "space_group": "P2_1/c", "share_of_atoms": 0.733, "formation_energy_eV_per_atom": -0.212, "structure_is_by_analogy": true}, {"formula": "Zr3Ir2In3", "space_group": "P-62m", "share_of_atoms": 0.267, "formation_energy_eV_per_atom": -0.732, "structure_is_from": "OQMD"}], "energy_above_that_mixture_meV_per_atom": 29}, "notes_on_the_results": {"notes": ["No lower state came from starting with parallel or opposed spins."]}, "run_times": {"relaxation_and_ground_state": ["r²SCAN single point, 8 runs: from 9 s (10 atoms, 144 k-points, light settings) to 28 s (20 atoms, 72 k-points, spin-polarised, light settings) on 4 vCPUs (AMD EPYC), summing to 2.0 min.", "r²SCAN single point, 2 runs (20 atoms, spin-polarised, light settings): 17 s (72 k-points) and 20 s (100 k-points) on 16 vCPUs (AMD EPYC).", "r²SCAN relaxation (10 atoms, 243 k-points, 5 steps): 9 s on 16 vCPUs (AMD EPYC).", "r²SCAN single point with band energies (10 atoms, 243 k-points, bands at 127 k-points): 12 s on 16 vCPUs (AMD EPYC).", "r²SCAN single point with density of states (10 atoms, 147 k-points, 1,176-point k-mesh for the density of states): 10 s on 16 vCPUs (AMD EPYC).", "r²SCAN+SOC single point with density of states (10 atoms, 147 k-points, 1,176-point k-mesh for the density of states): 26 s on 16 vCPUs (AMD EPYC).", "Together these used 33 vCPU-minutes."]}}